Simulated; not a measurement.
{"formula": "PtBeSi", "space_group": "Pnma", "property": "plasma frequency and Fermi velocity", "method": {"name": "r²SCAN", "program": "The DFT code and BoltzTraP2 26.3.1", "known_error": "In our tests on 28 metals, its plasma frequencies missed the measured ones by 13% in the median and were mostly too high, most of all in the magnets Fe and FeSn, at 1.7 and 2.6 times the measured."}, "notes": ["BoltzTraP2 interpolated the bands from 230 irreducible k-points. The sums over the Fermi surface are at 300 K, without spin–orbit coupling. The plasma frequency is Drude's, unscreened. All electrons are taken to have one mean free path λ, which isn't calculated. Correlations that make electrons heavier are left out."], "values": {"plasma_frequency_eV": 2.63, "rms_fermi_velocity_1e5_m_per_s": 4.61, "resistivity_times_mean_free_path_1e-16_ohm_m2": 35.0, "lowest_plasma_frequency_eV": 2.06, "highest_plasma_frequency_eV": 3.34, "resistivity_times_mean_free_path_along_best_axis_1e-16_ohm_m2": 22.6, "resistivity_times_mean_free_path_along_worst_axis_1e-16_ohm_m2": 54.1}, "structure": {"cell": {"a": 8.155, "b": 3.873, "c": 5.019}, "sites": [["Pt", "4c", 0.0874, 0.25, 0.1784], ["Be", "4c", 0.3173, 0.25, 0.4421], ["Si", "4c", 0.3713, 0.25, 0.9703]], "relaxed_in": "r²SCAN", "starting_structure": "a calculated one from the Alexandria database"}, "ground_state": {"method": "r²SCAN", "program": "dft", "energy_above_hull_meV_per_atom": 21, "magnetic_order": "none"}, "notes_on_the_results": {"notes": ["The plasma frequency is 3.34 eV along b, 2.32 along a and 2.06 along c, with a root mean square of 2.63. On their own k-mesh, these sums have 0.16 states per eV and atom at the Fermi level.", "The resistivity times λ is 22.6 × 10⁻¹⁶ Ω m² along b, 43.6 along a and 54.1 along c, with a harmonic mean of 35.0."]}, "run_times": {"this_property": ["r²SCAN single point with band energies, 3 runs (12 atoms, 288 k-points): from 8 s (bands at 96 k-points) to 14 s (bands at 230 k-points) on 16 vCPUs (Intel Xeon), summing to 33 s.", "BoltzTraP2, band interpolation and Boltzmann transport, 2 runs (12 atoms, 7 bands): 6 s (96 irreducible k-points) and 7 s (230 irreducible k-points) on 4 vCPUs (AMD EPYC).", "Together these used 9.7 vCPU-minutes."]}}